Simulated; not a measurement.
{"formula": "Mg2SbS", "space_group": "R-3m", "property": "plasma frequency and Fermi velocity", "method": {"name": "r²SCAN", "program": "The DFT code and BoltzTraP2 26.3.1", "known_error": "In our tests on 28 metals, its plasma frequencies missed the measured ones by 13% in the median and were mostly too high, most of all in the magnets Fe and FeSn, at 1.7 and 2.6 times the measured."}, "notes": ["BoltzTraP2 interpolated the bands from 728 irreducible k-points. The sums over the Fermi surface are at 300 K, without spin–orbit coupling. The plasma frequency is Drude's, unscreened. All electrons are taken to have one mean free path λ, which isn't calculated. Correlations that make electrons heavier are left out."], "values": {"plasma_frequency_eV": 5.01, "rms_fermi_velocity_1e5_m_per_s": 9.2, "resistivity_times_mean_free_path_1e-16_ohm_m2": 19.5, "lowest_plasma_frequency_eV": 0.45, "highest_plasma_frequency_eV": 6.13, "resistivity_times_mean_free_path_along_best_axis_1e-16_ohm_m2": 13.1, "resistivity_times_mean_free_path_along_worst_axis_1e-16_ohm_m2": null}, "structure": {"cell": {"a": 3.742, "c": 21}, "sites": [["Mg", "6c", 0, 0, 0.2372], ["Sb", "3a", 0, 0, 0], ["S", "3b", 0, 0, 0.5]], "relaxed_in": "r²SCAN", "starting_structure": "a calculated one from the Alexandria database"}, "ground_state": {"method": "r²SCAN", "program": "dft", "energy_above_hull_meV_per_atom": 115, "magnetic_order": "none"}, "notes_on_the_results": {"notes": ["The plasma frequency is 6.13 eV in the ab plane and 0.45 along c, with a root mean square of 5.01. On their own k-mesh, these sums have 0.24 states per eV and atom at the Fermi level.", "The resistivity times λ is 13.1 × 10⁻¹⁶ Ω m² in the ab plane and 1100 along c, with a harmonic mean of 19.5. A product of over 999 isn't given as a value, since it is only rough, and the k-mesh's noise can make it far too low."]}, "run_times": {"this_property": ["r²SCAN single point with band energies, 4 runs (4 atoms, 578 k-points): from 9 s (bands at 132 k-points) to 17 s (bands at 320 k-points) on 4 vCPUs (AMD EPYC), summing to 53 s.", "r²SCAN single point with band energies (4 atoms, 578 k-points, bands at 728 k-points): 5 s on 16 vCPUs (AMD EPYC).", "BoltzTraP2, band interpolation and Boltzmann transport, 3 runs (4 atoms): from 5 s (2 bands, 132 irreducible k-points) to 8 s (3 bands, 728 irreducible k-points) on 4 vCPUs (AMD EPYC), summing to 19 s.", "Together these used 6.1 vCPU-minutes."]}}